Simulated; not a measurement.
{"formula": "LuCo2Ge2", "space_group": "I4/mmm", "property": "magnetic ground state among collinear orders", "method": {"name": "r²SCAN", "program": "dft", "known_error": "On metals of V to Ni other than oxides and halides in our tests, it told rightly whether a magnet has a net moment or is an antiferromagnet in 82 of 96, made strong magnets' net moments 14% too large on average, and gave moments to 13 of 22 that have no magnetic order. Its competing phases and elements may have used any of our builds. Put on one zero, their energies agreed within 0.13 meV per atom in nine of ten, but about one magnetic run in fifty ended in another state."}, "notes": ["The moments are spins alone, and a site's is that within a sphere whose radius is about 0.4 of its atom's shortest bond.", "Plain r²SCAN's moments in the antiferromagnetic metals that we tested were about right where the measured ones are large, but 1 to 2 μB too high where those are about 2 μB or less. Plain r²SCAN also gives moments, small or large, to many metals that have no magnetic order."], "caution": "Some of these results are doubtful; see the notes after them.", "structure": {"cell": {"a": 3.892, "c": 9.997}, "sites": [["Lu", "2a", 0, 0, 0], ["Co", "4d", 0, 0.5, 0.25], ["Ge", "4e", 0, 0, 0.3745]], "relaxed_in": "r²SCAN", "starting_structure": "a calculated one from the Materials Project"}, "values": {"magnetic_order": "antiferromagnetic", "kind_of_order_is_decided_in_this_method": true, "net_moment_μB_per_formula_unit": 0.0, "site_moments_μB": {"Co": [0.72, -0.72]}, "list_of_orders": [{"order": "the ground state's order (spins opposed in all of the Co–Co pairs at 2.74 Å)", "energy_meV_per_magnetic_atom": -2.9}, {"order": "no moments", "energy_meV_per_magnetic_atom": 0}]}, "ground_state": {"method": "r²SCAN", "program": "dft", "energy_above_hull_meV_per_atom": 0}, "notes_on_the_results": {"notes": ["By their coarse meshes of k-points, the list's energies can be several meV off.", "Spins are opposed in all of the Co–Co pairs at 2.75 Å and in none at 3.89 Å. The spins form alternating (100) layers, 1.9 Å apart. DFT often gives a metal weak moments that the real one lacks, so this one's may not be real.", "This is the lowest state found from ten collinear starts. The list's distances and energies, per Co, are from rougher runs with fewer k-points, on the structure relaxed from parallel spins. With the two compared states relaxed and with the full k-points, this state lies 5.7 meV per Co below the state without moments."]}}